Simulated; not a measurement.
{"formula": "PtIrTe3", "space_group": "R-3m", "property": "Mössbauer parameters", "of": {"nucleus": "193Ir"}, "method": {"name": "r²SCAN+rVV10", "program": "dft", "known_error": "These runs use's own PAW data, which differ from the ground state's."}, "notes": ["Spin–orbit coupling is left out, which can move the gradients at and beside Pt, Ir and Te. In our tests it moved some heavy elements' by next to nothing, and Bi's in Bi₂Se₃ by over half."], "values": {"sites": {"Ir": {"isomer_shift_mm_per_s": -0.29, "quadrupole_splitting_mm_per_s": 1.11, "Vzz_1e21_V_per_m2": 7.22, "asymmetry": 0, "Vzz_axis": "along c"}}}, "structure": {"cell": {"a": 3.957, "c": 52.518}, "sites": [["Pt", "6c", 0, 0, 0.1527], ["Ir", "6c", 0, 0, 0.0514], ["Te", "6c", 0, 0, 0.2564], ["Te", "6c", 0, 0, 0.3586], ["Te", "6c", 0, 0, 0.4623]], "relaxed_in": "r²SCAN+rVV10", "starting_structure": "a calculated one, made by putting other elements into a structure from the Materials Project or the Crystallography Open Database and relaxing it with the learned potential PET-OMat"}, "ground_state": {"method": "r²SCAN+rVV10", "program": "dft", "energy_above_hull_meV_per_atom": 50, "magnetic_order": "none"}, "notes_on_the_results": {"notes": ["The parameters are for atoms at rest. Velocities are for the γ ray of 73 keV. The splitting has the sign of eQVzz, for the ground level's tabulated quadrupole moment Q of +751 mb (Stone, IAEA, INDC(NDS)-0833, 2021).", "By Löwdin's projections in the DFT code, Ir's d orbitals hold 8.14 electrons, and dxy + dx²−y² − (dxz + dyz)/2 − dz² is +0.01, with z along the axis of Vzz. These counts move charge from anions to cations, so they compare only between sites with like neighbours, and to about 0.03 electron. A positive imbalance makes Vzz more positive, but uneven p orbitals, which aren't counted, often outweigh it.", "The isomer shift is against Ir metal, from the density at the nucleus by a straight line that is fitted to the measured shifts of 7 sites. So few sites make the known error itself unsure, and five of them are complex ions, which we calculated in salts of our own choice."]}, "run_times": {"this_property": ["r²SCAN+rVV10 single point with electric field gradients (10 atoms, 1,936 k-points): 90 s on 4 vCPUs (Intel Xeon).", "r²SCAN+rVV10 single point with electric field gradients on a coarser k-mesh as a check (10 atoms, 1,024 k-points): 2.2 min on 4 vCPUs (Intel Xeon).", "r²SCAN+rVV10 single point (10 atoms, 400 k-points): 11 s on 16 vCPUs (AMD EPYC).", "Together these used 18 vCPU-minutes."]}}